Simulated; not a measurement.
{"material": "amorphous SiO₂/largely crystalline HfO₂ with an oxide layer of 75% Ag and 25% Sr", "family": "dipole layers between amorphous silica and largely crystalline hafnia", "design": {"dopant": "Ag", "codopant": "Sr", "share": 25}, "added_cations_1e14_per_cm2": {"Ag": 5.44, "Sr": 1.81}, "method": "Learned potentials made this structure. NEP89 quenched the two films, and PET-MAD relaxed them, and then, with every mass set to 25 u, melted the middle of the stack at 5000 K, held it at 3200 K for 4.5 ps, cooled it to 1400 K in 9 ps and then to 100 K, and relaxed it. r²SCAN at 500 eV (PAW, Γ point, dipole correction) then relaxed it for up to 12 steps, towards 0.12 eV/Å. Atoms tagged 0 stayed where the potentials put them, and those tagged 2 moved as one body. The undoped stacks' and crystalline oxides' values were calculated beforehand in the DFT code, with the same PAW files. A threshold shift is the vacuum step of a blank, which is the same stack with a layer of HfO₂, less this stack's.", "check_against_measurements": "This method missed its check: for six elements, differences between mean shifts were 0.32 V off, where 0.25 was allowed and predicting no change gives 0.44. That supports a large change's direction, and not its size. The other quantities are unchecked. No measured shift was compared for Ag. Measured with Sr alone, in other stacks: the most negative of five caps of unknown dose (Kirsch et al., Applied Physics Letters, 2008), whose shifts were 0.25 to 0.6 V in size (Sivasubramani et al., VLSI Symposium 2007).", "limits": "There is no silicon channel, gate metal or fixed charge, and the layer was put at the interface by hand. The potentials have no explicit long-range electrostatics. PET-MAD's energies favour large dipoles more than r²SCAN's do, so it probably exaggerates differences between layers. The slab's free faces can set its gap. The melt's height is fixed by an assumed volume for each oxide, which the added thickness mostly repeats.", "note": "This is one small glass. Its step scatters from glass to glass by 0.6 to 1.2 V, depending on the layer, so only the mean of many is a prediction. A state's shares are as the DFT code divides it among the atoms, and another division would give other shares.", "zero_of_the_shifts": "The blank only adds HfO₂ to HfO₂, which should shift nothing, yet its vacuum step lies 0.26 ± 0.05 V from that of the stack with no layer, for an unknown cause. So the zero of these shifts is unsure by about that much, and those from the blank were mostly more negative than the measured ones.", "threshold_shift_of_all_cells_V": {"mean": -1.051, "standard_error": 0.075, "cells": 123, "mean_from_the_stack_with_no_layer": -0.787}, "r2SCAN": {"vacuum_step_hafnia_less_silica_eV": -0.031, "slab_gap_eV": 2.263, "highest_filled_state_shares": {"O": 0.59, "Si": 0.0, "Hf": 0.04, "Ag": 0.37, "Sr": 0.0}, "lowest_empty_state_shares": {"O": 0.44, "Si": 0.06, "Hf": 0.01, "Ag": 0.47, "Sr": 0.01}, "threshold_shift_V": -1.664, "largest_force_left_eV_per_angstrom": 0.11, "dopants": {"Ag": {"effective_coordination_number": 3.13, "oxygen_bond_angstrom": 2.292, "share_of_its_oxygens_on_Si": 0.76, "share_of_its_oxygens_on_Hf": 0.41}, "Sr": {"effective_coordination_number": 4.57, "oxygen_bond_angstrom": 2.542, "share_of_its_oxygens_on_Si": 0.7, "share_of_its_oxygens_on_Hf": 0.4}}, "Si_O_Si_bridges": 42, "oxygens_on_one_Si": 12, "O_O_bonds": 0}, "structure_from_the_learned_potentials": {"cell_angstrom": [10.5, 10.5, 29.0], "elements": "O O O O O Si Si O O O O O O O Si O O Si O O O Si Si Si Si O O Si O O O Si O Si O O O O O O O Si O O O Si O Si O O Si Si O O Si O Si O O Si Si O O O Si O Si O O Si O Si O O O O Hf Hf O Hf Hf O O O O O O O O Hf O O Hf Hf O Hf O Hf Hf O O O Hf O Hf Hf O Hf O Hf O O O O Hf O Hf Hf O Hf O Hf O Hf O O O O O O O O O O O O O O O Hf Hf Hf O O Ag O O Sr Ag Ag Ag O Ag Ag O Sr O", "tags": "0001000011000001111000010111010011111001001001101011111011010011100111102112122122111112222121222111112112221121221212221112111222121122212121121111111111111", "positions_angstrom": [[8.595, 2.858, 5.379], [7.49, 2.323, 7.69], [4.572, 2.184, 7.974], [3.888, 3.998, 12.472], [8.938, 7.068, 8.631], [7.246, 3.088, 6.281], [4.482, 1.883, 6.385], [7.182, 4.684, 6.563], [5.184, 6.149, 11.644], [6.154, 2.122, 10.251], [0.291, 10.341, 8.044], [3.583, 8.041, 5.928], [9.866, 8.601, 6.338], [5.073, 6.066, 6.492], [10.054, 2.414, 5.982], [6.75, 4.384, 13.943], [0.672, 3.9, 14.105], [4.756, 1.799, 9.56], [1.72, 2.399, 12.25], [5.875, 2.416, 5.701], [7.478, 7.368, 6.529], [3.532, 6.531, 6.532], [8.811, 2.454, 8.612], [1.809, 7.403, 13.566], [6.568, 6.095, 7.066], [10.452, 4.282, 11.655], [2.116, 9.605, 10.593], [3.316, 2.528, 11.996], [2.935, 6.519, 8.052], [3.172, 5.217, 10.307], [10.207, 0.818, 5.644], [3.209, 9.513, 6.515], [3.5, 2.451, 10.376], [9.471, 0.547, 13.205], [9.612, 2.174, 12.961], [4.265, 1.527, 12.811], [8.996, 1.139, 9.56], [2.65, 5.409, 5.718], [6.499, 6.269, 8.687], [9.002, 3.77, 9.516], [4.184, 0.282, 6.14], [2.167, 3.931, 6.259], [0.731, 5.505, 9.487], [8.343, 9.506, 8.157], [10.048, 2.59, 7.592], [7.733, 6.746, 9.675], [4.518, 0.176, 9.774], [9.527, 10.202, 9.054], [8.698, 5.896, 10.707], [0.786, 3.398, 5.556], [0.387, 3.16, 12.749], [0.719, 9.288, 11.387], [10.01, 9.233, 10.266], [4.313, 8.19, 10.287], [7.273, 4.58, 15.465], [2.064, 4.099, 7.893], [3.474, 9.451, 9.691], [2.784, 6.345, 12.775], [1.741, 9.798, 5.92], [9.954, 4.866, 10.25], [8.673, 8.107, 7.362], [3.147, 9.31, 8.118], [0.242, 10.474, 12.356], [0.854, 7.96, 12.32], [5.466, 7.735, 11.338], [3.262, 2.797, 5.854], [2.335, 5.307, 8.964], [6.97, 7.83, 10.618], [5.494, 8.528, 12.714], [3.717, 5.455, 11.815], [7.964, 0.251, 12.725], [0.245, 10.005, 6.454], [3.995, 2.842, 23.554], [0.022, 2.967, 19.957], [2.776, 6.472, 19.005], [1.553, 2.841, 23.614], [3.311, 1.005, 19.02], [2.703, 4.59, 23.189], [9.203, 8.09, 21.6], [9.74, 1.095, 19.471], [0.114, 6.34, 22.09], [9.244, 9.845, 23.55], [10.028, 1.41, 17.378], [8.869, 4.889, 15.407], [5.057, 8.099, 17.758], [10.387, 9.725, 20.047], [7.481, 4.941, 18.652], [9.243, 2.844, 23.553], [6.802, 2.842, 23.607], [2.702, 1.09, 23.188], [6.482, 1.093, 21.789], [8.293, 10.272, 18.683], [7.949, 4.592, 23.181], [0.368, 4.965, 15.684], [1.553, 9.838, 23.613], [0.116, 2.842, 22.084], [9.205, 1.098, 21.596], [6.399, 2.967, 18.369], [1.235, 2.737, 17.808], [5.285, 9.654, 19.964], [2.617, 8.555, 14.345], [5.177, 3.065, 19.967], [2.702, 8.089, 23.19], [1.323, 1.053, 19.108], [9.16, 10.259, 16.623], [5.364, 6.342, 22.08], [6.478, 4.593, 21.79], [7.949, 8.091, 23.182], [0.994, 6.697, 14.814], [3.766, 4.744, 19.501], [3.955, 1.093, 21.602], [5.519, 1.093, 18.104], [6.802, 6.343, 23.606], [3.995, 9.845, 23.56], [6.364, 9.74, 18.225], [3.954, 8.096, 21.603], [9.358, 8.183, 19.305], [7.952, 1.093, 23.18], [1.231, 1.091, 21.798], [0.118, 9.84, 22.083], [8.152, 2.549, 19.209], [6.205, 6.35, 18.021], [2.899, 9.543, 18.717], [5.365, 2.842, 22.081], [2.623, 3.199, 19.194], [5.239, 6.378, 19.937], [7.218, 9.886, 16.338], [1.229, 4.593, 21.803], [1.555, 6.34, 23.621], [3.998, 6.342, 23.557], [1.964, 4.003, 16.396], [6.803, 9.843, 23.608], [10.323, 4.361, 17.678], [2.867, 1.523, 17.169], [9.2, 4.598, 21.598], [3.951, 4.596, 21.6], [9.244, 6.341, 23.561], [10.119, 8.664, 17.398], [1.23, 8.086, 21.801], [3.898, 8.051, 19.524], [5.364, 9.843, 22.084], [9.268, 4.476, 19.387], [4.969, 4.649, 17.897], [6.48, 8.093, 21.791], [6.927, 10.387, 10.694], [6.574, 5.988, 16.044], [7.497, 7.827, 18.681], [1.999, 8.521, 16.714], [6.528, 9.73, 14.31], [4.15, 3.085, 16.105], [8.182, 5.599, 12.864], [9.702, 0.075, 14.738], [5.866, 7.069, 14.316], [3.531, 10.255, 13.58], [6.794, 3.298, 16.347], [6.588, 2.407, 12.616], [10.059, 6.366, 19.809]]}, "structure_after_r2SCAN": {"cell_angstrom": [10.5, 10.5, 29.0], "elements": "O O O O O Si Si O O O O O O O Si O O Si O O O Si Si Si Si O O Si O O O Si O Si O O O O O O O Si O O O Si O Si O O Si Si O O Si O Si O O Si Si O O O Si O Si O O Si O Si O O O O Hf Hf O Hf Hf O O O O O O O O Hf O O Hf Hf O Hf O Hf Hf O O O Hf O Hf Hf O Hf O Hf O O O O Hf O Hf Hf O Hf O Hf O Hf O O O O O O O O O O O O O O O Hf Hf Hf O O Ag O O Sr Ag Ag Ag O Ag Ag O Sr O", "tags": "0001000011000001111000010111010011111001001001101011111011010011100111102112122122111112222121222111112112221121221212221112111222121122212121121111111111111", "positions_angstrom": [[8.595, 2.858, 5.379], [7.49, 2.323, 7.69], [4.572, 2.184, 7.974], [3.99, 4.098, 12.455], [8.938, 7.068, 8.631], [7.246, 3.088, 6.281], [4.482, 1.883, 6.385], [7.182, 4.684, 6.563], [5.202, 6.257, 11.614], [6.174, 2.238, 10.231], [0.291, 10.341, 8.044], [3.583, 8.041, 5.928], [9.866, 8.601, 6.338], [5.073, 6.066, 6.492], [10.054, 2.414, 5.982], [6.864, 4.782, 13.808], [0.687, 4.151, 14.02], [4.782, 1.857, 9.567], [1.852, 2.479, 12.373], [5.875, 2.416, 5.701], [7.478, 7.368, 6.529], [3.532, 6.531, 6.532], [8.811, 2.454, 8.612], [1.935, 7.586, 13.528], [6.568, 6.095, 7.066], [10.63, 4.315, 11.525], [2.156, 9.716, 10.556], [3.425, 2.614, 12.016], [2.935, 6.519, 8.052], [3.144, 5.261, 10.325], [10.207, 0.818, 5.644], [3.209, 9.513, 6.515], [3.52, 2.499, 10.387], [9.553, 0.727, 13.152], [9.696, 2.345, 12.903], [4.452, 1.648, 12.776], [8.993, 1.138, 9.554], [2.65, 5.409, 5.718], [6.499, 6.269, 8.687], [9.007, 3.78, 9.503], [4.184, 0.282, 6.14], [2.167, 3.931, 6.259], [0.717, 5.563, 9.393], [8.343, 9.506, 8.157], [10.048, 2.59, 7.592], [7.742, 6.735, 9.676], [4.565, 0.229, 9.758], [9.527, 10.202, 9.054], [8.706, 5.88, 10.707], [0.786, 3.398, 5.556], [0.499, 3.292, 12.723], [0.761, 9.406, 11.345], [10.039, 9.239, 10.254], [4.336, 8.243, 10.234], [7.356, 4.984, 15.337], [2.064, 4.099, 7.893], [3.508, 9.515, 9.672], [2.82, 6.44, 12.761], [1.741, 9.798, 5.92], [9.976, 4.893, 10.196], [8.673, 8.107, 7.362], [3.147, 9.31, 8.118], [0.265, 10.633, 12.237], [0.941, 8.119, 12.314], [5.506, 7.824, 11.28], [3.262, 2.797, 5.854], [2.335, 5.307, 8.964], [7.013, 7.86, 10.581], [5.581, 8.745, 12.573], [3.753, 5.548, 11.804], [8.026, 0.451, 12.737], [0.245, 10.005, 6.454], [4.19, 3.379, 23.465], [0.229, 3.478, 19.865], [3.002, 7.0, 18.828], [1.749, 3.378, 23.525], [3.538, 1.417, 18.93], [2.898, 5.127, 23.1], [9.398, 8.627, 21.511], [9.952, 1.606, 19.388], [0.31, 6.877, 22.001], [9.439, 10.382, 23.461], [10.273, 1.843, 17.289], [8.959, 5.304, 15.278], [5.286, 8.604, 17.668], [10.587, 10.245, 19.963], [7.71, 5.442, 18.523], [9.438, 3.382, 23.463], [6.997, 3.379, 23.518], [2.897, 1.627, 23.098], [6.678, 1.63, 21.7], [8.506, 10.76, 18.609], [8.144, 5.129, 23.092], [0.47, 5.257, 15.586], [1.749, 10.376, 23.524], [0.312, 3.379, 21.995], [9.401, 1.636, 21.507], [6.602, 3.465, 18.297], [1.488, 3.191, 17.742], [5.414, 10.219, 19.855], [2.823, 8.679, 14.29], [5.397, 3.612, 19.884], [2.898, 8.626, 23.101], [1.571, 1.556, 19.073], [9.395, 10.675, 16.581], [5.56, 6.88, 21.991], [6.674, 5.13, 21.701], [8.145, 8.628, 23.093], [1.061, 6.984, 14.772], [3.979, 5.255, 19.414], [4.15, 1.63, 21.513], [5.756, 1.594, 18.028], [6.998, 6.88, 23.516], [4.191, 10.382, 23.47], [6.582, 10.24, 18.134], [4.149, 8.633, 21.514], [9.546, 8.686, 19.266], [8.147, 1.63, 23.09], [1.426, 1.628, 21.709], [0.313, 10.377, 21.994], [8.366, 3.058, 19.116], [6.415, 6.845, 17.933], [3.068, 9.986, 18.549], [5.56, 3.379, 21.992], [2.828, 3.742, 19.104], [5.441, 6.903, 19.84], [7.439, 10.351, 16.266], [1.424, 5.13, 21.714], [1.751, 6.877, 23.531], [4.194, 6.88, 23.467], [2.147, 4.412, 16.24], [6.999, 10.38, 23.519], [10.519, 4.816, 17.577], [3.12, 2.028, 17.117], [9.395, 5.135, 21.508], [4.147, 5.133, 21.511], [9.439, 6.878, 23.472], [10.322, 9.08, 17.353], [1.426, 8.624, 21.712], [4.114, 8.574, 19.431], [5.56, 10.38, 21.995], [9.48, 4.983, 19.298], [5.177, 5.155, 17.814], [6.676, 8.63, 21.702], [6.858, 10.488, 10.855], [6.703, 6.403, 15.939], [7.691, 8.325, 18.625], [2.182, 8.565, 16.741], [6.547, 10.077, 14.319], [4.363, 3.614, 15.977], [8.614, 6.118, 13.042], [9.883, 0.309, 14.67], [6.02, 7.415, 14.208], [3.721, 10.384, 13.553], [6.911, 3.714, 16.242], [6.724, 2.73, 12.573], [10.278, 6.876, 19.723]]}, "run_times": ["melt and quench of 2 cells with the learned potential PET-MAD, 64 runs (157 atoms): 2,708 to 5,599 s each on 4 vCPUs (AMD EPYC, Intel Xeon).", "r²SCAN relaxation, 125 runs (157 atoms): 108 to 845 s each on 16 vCPUs (AMD EPYC, Intel Xeon).", "HSE06 single point, 4 runs (157 atoms): 424 to 968 s each on 16 vCPUs (AMD EPYC, Intel Xeon)."]}